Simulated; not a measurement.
{"formula": "C12H17NO3", "space_group": "P-1", "property": "orbital make-up of the electronic states", "method": {"name": "r²SCAN+rVV10, with Löwdin's projections of the states", "program": "our DFT code", "known_error": "In our tests on 61 crystals, our DFT code and VASP agreed within 0.05 eV on a centre and 1 point on a share nine times in ten, but another choice of orbitals often changes a share by 10 to 60% of itself, and typically moves a centre by 0.1 eV, or by 0.3 for an early metal's d and 0.7 for a metal's p."}, "notes": ["Our DFT code projects the states on free atoms' orbitals, made orthogonal by Löwdin's method, and our own script averages over energy, so counts and shares are approximate.", "A shell's centre is the mean energy of the middle 80% of its filled states, over all its element's atoms, and its marks are the means around their 10% and 90% points. Its count includes its share of the bonds, so a formally empty shell has one too.", "What a shell has below the lowest energy that is counted, as in the 2s bands of N, O and F, is left out, so its count can be short.", "Energies are from the valence-band top, and states are counted down to −12 eV. A shell may have gaps between its marks, so its centre is a mean and needn't be a level. Weight in a distant band can pull a mark far out, and the centre too.", "The shares of the highest filled and the lowest empty state are means over any states that are degenerate with them. Those within 0.3 eV can differ, since a flatter band nearby can outweigh that state.", "The rest of the states lies in shells that aren't named, such as most elements' outer s, or in no orbital, as between the atoms.", "The remaining notes are on the crystal's structure and ground state.", "In a crystal of molecules, the gap in r²SCAN+rVV10 was typically 35 to 45% narrower than by G₀W₀ in our tests."], "structure": {"cell": {"a": 6.949, "b": 7.587, "c": 10.309, "alpha": 79.31, "beta": 80.2, "gamma": 80.43}, "sites": [["C", "2i", 0.0079, 0.2497, 0.4327], ["C", "2i", 0.04, 0.6905, 0.7983], ["C", "2i", 0.0735, 0.9755, 0.1788], ["C", "2i", 0.0659, 0.4576, 0.2302], ["C", "2i", 0.1462, 0.7542, 0.6584], ["C", "2i", 0.1341, 0.1632, 0.1629], ["C", "2i", 0.1785, 0.3296, 0.3358], ["C", "2i", 0.2409, 0.2185, 0.0216], ["C", "2i", 0.2884, 0.1802, 0.255], ["C", "2i", 0.3109, 0.4041, 0.408], ["C", "2i", 0.3824, 0.008, 0.3323], ["C", "2i", 0.4335, 0.272, 0.0366], ["H", "2i", 0.0359, 0.4357, 0.7261], ["H", "2i", 0.0243, 0.9199, 0.2821], ["H", "2i", 0.0491, 0.0156, 0.8769], ["H", "2i", 0.0496, 0.6618, 0.4934], ["H", "2i", 0.0588, 0.1181, 0.4877], ["H", "2i", 0.1384, 0.6512, 0.8741], ["H", "2i", 0.1615, 0.5194, 0.1445], ["H", "2i", 0.1588, 0.3314, 0.9622], ["H", "2i", 0.194, 0.8794, 0.1395], ["H", "2i", 0.1942, 0.8863, 0.6484], ["H", "2i", 0.2774, 0.658, 0.6361], ["H", "2i", 0.2739, 0.1073, 0.9636], ["H", "2i", 0.2745, 0.9324, 0.3987], ["H", "2i", 0.3949, 0.589, 0.2443], ["H", "2i", 0.4649, 0.9198, 0.2632], ["H", "2i", 0.4849, 0.0382, 0.3915], ["H", "2i", 0.4935, 0.5939, 0.3894], ["O", "2i", 0.3329, 0.3342, 0.5244], ["O", "2i", 0.4373, 0.6795, 0.0512], ["O", "2i", 0.4533, 0.2558, 0.1647], ["N", "2i", 0.3974, 0.5463, 0.3432]], "relaxed_in": "r²SCAN+rVV10", "starting_structure": "a measured one from the Crystallography Open Database"}, "values": {"filled_shells": {"C 2p": {"electrons_per_atom": 2.7, "centre_eV": -4.34, "lower_mark_eV": -8.3, "upper_mark_eV": -1.8}, "H 1s": {"electrons_per_atom": 0.7, "centre_eV": -4.85, "lower_mark_eV": -9.3, "upper_mark_eV": -2.1}, "O 2p": {"electrons_per_atom": 4.6, "centre_eV": -3.39, "lower_mark_eV": -7.8, "upper_mark_eV": -0.4}, "N 2p": {"electrons_per_atom": 4.1, "centre_eV": -4.8, "lower_mark_eV": -9.0, "upper_mark_eV": -0.5}}, "shares_within_0.3_eV_of_the_valence_band_top_percent": {"O 2p": 70, "C 2p": 17, "N 2p": 8, "H 1s": 1, "the rest": 3}, "shares_within_0.3_eV_of_the_conduction_band_bottom_percent": {"C 2p": 50, "O 2p": 31, "H 1s": 12, "the rest": 6}, "shares_of_the_highest_filled_state_percent": {"O 2p": 70, "C 2p": 18, "N 2p": 8, "H 1s": 1, "the rest": 3}, "shares_of_the_lowest_empty_state_percent": {"C 2p": 50, "O 2p": 31, "H 1s": 13, "the rest": 7}}, "ground_state": {"method": "r²SCAN+rVV10", "program": "our DFT code", "energy_above_hull_meV_per_atom": 114, "magnetic_order": "none"}, "notes_on_the_results": {"notes": ["The remaining notes are on the crystal's structure and ground state.", "Its volume ends 6% smaller than in the measured structure from which it began. The calculation leaves out thermal and zero-point expansion."]}, "run_times": {"this_property": ["Our DFT code, r²SCAN+rVV10 single point with density of states (66 atoms, 48 k-points, 384-point k-mesh for the density of states): 4.0 min on 16 vCPUs (Intel Xeon)."]}}